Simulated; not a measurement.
{"formula": "Nd3AlS6", "space_group": "Cmc2_1", "property": "band gap", "method": {"name": "HSE06, without phonons or spin–orbit coupling", "program": "our DFT code", "known_error": "In our tests on six semiconductors with 4f electrons in the core, HSE06's gap was narrower than the measured one, mostly an edge of absorption, by 0.35 eV on average and by up to 0.6."}, "notes": ["Real 4f levels can lie within the gap, and absorb light below it.", "Coordinates of k are in the reciprocal axes of the conventional cell.", "The remaining notes are on the crystal's structure and ground state.", "Nd is calculated as trivalent, with its 4f electrons held in the core, so their moment and levels are left out. Its PAW file is pslibrary's, regenerated with an added f projector that was set by agreement with VASP."], "structure": {"cell": {"a": 10.975, "b": 13.577, "c": 6.605}, "sites": [["Nd", "4a", 0, 0.1013, 0], ["Nd", "8b", 0.1841, 0.3995, 0.0857], ["Al", "4a", 0, 0.3014, 0.6258], ["S", "4a", 0, 0.282, 0.2877], ["S", "4a", 0, 0.4573, 0.7585], ["S", "8b", 0.1617, 0.2375, 0.7894], ["S", "8b", 0.1617, 0.0273, 0.293]], "relaxed_in": "r²SCAN+rVV10", "starting_structure": "a calculated one from the Alexandria database"}, "values": {"band_gap_eV": 2.96, "gap_type": "direct", "valence_top_at": "zone-boundary point k = (0, 1, 0)", "conduction_bottom_at": "zone-boundary point k = (0, 1, 0)", "least_direct_gap_eV": 2.96}, "ground_state": {"method": "r²SCAN+rVV10", "program": "our DFT code", "energy_above_hull_meV_per_atom": 16, "band_gap_eV": 2.39, "magnetic_order_without_4f_moments": "none"}, "run_times": {"this_property": ["Our DFT code, HSE06 single point with band energies (20 atoms, 36 k-points, bands at 6 k-points): 4.0 min on 32 vCPUs (Intel Xeon)."]}}